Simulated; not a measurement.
{"formula": "Zn4MnSe5", "space_group": "Cm", "property": "relaxed structure and formation energy", "method": {"name": "r²SCAN", "program": "dft", "known_error": "On compounds other than oxides and halides in our tests, it missed measured formation enthalpies by 0.06 eV per atom and volumes by 1.6% on average. Its competing phases and elements may have used any of our builds. Put on one zero, their energies agreed within 0.13 meV per atom in nine of ten, but about one magnetic run in fifty ended in another state."}, "notes": ["A learned potential took the relaxation's first steps, and DFT finished it. No distortion of lower symmetry was looked for, except any that an order of spins or orbitals brings, so the crystal may be unstable against one.", "The hull is built from a list of measured and predicted phases of these elements, in the same method. Most of those were relaxed by a learned potential and then loosely by DFT, which in a few left the potential's cell as it was.", "In our tests the cohesive energies of 22 transition metals missed by 0.4 eV per atom on average, and a compound carries its elements' errors in proportion.", "A label such as Zn1 counts that element's sites, in the structure's order.", "The formation energy is relative to hcp Zn, antiferromagnetic δ-Mn (lower in r²SCAN than its usual form) and trigonal Se.", "The relaxed crystal is itself among the listed phases, one from the Materials Project.", "Its gap is called direct or indirect in the zone of the magnetic cell, which is twice as large as the crystal's primitive cell and folds its bands.", "r²SCAN can choose the wrong magnetic order, or give one to a crystal that really has none."], "caution": "Some of these results are doubtful; see the notes after them.", "values": {"formation_energy_eV_per_atom": -0.862, "energy_above_hull_meV_per_atom": 7, "cohesive_energy_eV_per_atom": 3.04, "band_gap_eV": 1.91, "gap_is_direct": true, "least_direct_gap_eV": 1.91, "density_g_per_cm3": 5.09, "volume_Å3_per_atom": 23.19, "magnetic_order": "antiferromagnetic", "kind_of_order_is_decided_in_this_method": true, "net_moment_μB_per_formula_unit": 0.0, "dimensions_of_bonding": 3, "is_polar": true, "nearest_neighbours_Å": {"Zn–Se": 2.45, "Mn–Se": 2.51}, "neighbours": {"Zn1, Zn2, Zn3 and Zn4": "4 Se at 2.45 to 2.46 Å [ZnSe₄ tetrahedron]", "Mn": "4 Se (2 at 2.51 and 2 at 2.53 Å) [MnSe₄ tetrahedron]", "Se1 and Se5": "3 Zn at 2.45 to 2.46 Å and 1 Mn at 2.53 Å", "Se2": "2 Zn at 2.45 and 2.46 Å and 2 Mn at 2.51 Å", "Se3 and Se4": "4 Zn at 2.46 Å"}, "shortest_distances_of_other_pairs_Å": {"Zn–Zn": 3.99}, "lowest_mixture_of_other_formulas": [{"formula": "ZnSe", "space_group": "F-43m", "share_of_atoms": 0.8, "formation_energy_eV_per_atom": -0.851, "structure_is_from": "the Materials Project"}, {"formula": "MnSe", "space_group": "F-43m", "share_of_atoms": 0.2, "formation_energy_eV_per_atom": -0.94, "structure_is_from": "the Materials Project"}], "energy_above_that_mixture_meV_per_atom": 7}, "measured": ["Measured on Zn0.8Mn0.2Se (alloy, wurtzite, P63mc): density 5.0685 g/cm³ (X-ray density, X-ray diffraction)."], "structure": {"cell": {"a": 13.385, "b": 4.019, "c": 9.894, "beta": 119.38}, "sites": [["Zn", "2a", 0, 0, 0], ["Zn", "2a", 0.1997, 0, 0.796], ["Zn", "2a", 0.4029, 0, 0.6061], ["Zn", "2a", 0.6043, 0, 0.4028], ["Mn", "2a", 0.8019, 0, 0.2009], ["Se", "2a", 0.0069, 0, 0.2525], ["Se", "2a", 0.1967, 0, 0.0423], ["Se", "2a", 0.4002, 0, 0.8525], ["Se", "2a", 0.6002, 0, 0.6486], ["Se", "2a", 0.8041, 0, 0.4582]], "relaxed_in": "r²SCAN", "before_relaxation": {"source": "a calculated one from the Materials Project", "space_group": "Cm", "cell": {"a": 13.384, "b": 4.032, "c": 9.901, "beta": 119.38}, "sites": [["Zn", "2a", 0, 0, 0], ["Zn", "2a", 0.1993, 0, 0.7968], ["Zn", "2a", 0.403, 0, 0.6075], ["Zn", "2a", 0.604, 0, 0.4034], ["Mn", "2a", 0.8027, 0, 0.2035], ["Se", "2a", 0.0072, 0, 0.2532], ["Se", "2a", 0.1967, 0, 0.0429], ["Se", "2a", 0.4, 0, 0.8532], ["Se", "2a", 0.6003, 0, 0.6495], ["Se", "2a", 0.8043, 0, 0.46]]}}, "notes_on_the_results": {"notes": ["Through their 4 Se, Zn1 and Zn4 each share corners with 9 Zn (Zn–Se–Zn 109 to 112°) and 3 Mn. Through their 4 Se, Zn2 and Zn3 each share corners with 10 Zn (Zn–Se–Zn 109 to 112°) and 2 Mn. Through its 4 Se, Mn shares corners with 10 Zn and 2 Mn (Mn–Se–Mn 106°).", "The MnSe in the mixture lies 40 meV per atom below its usual form, which is in space group Fm-3m (COD 1541251).", "Another structure of this formula, one from the Materials Project in space group R3m, is level with the crystal, and has nearly the same volume.", "Without a U, the gap in r²SCAN of a compound with moments on an open d shell can be several times too narrow."]}, "run_times": {"relaxation_and_ground_state": ["r²SCAN single point, 6 runs (spin-polarised): from 14 s (10 atoms, 48 k-points, light settings) to 28 s (20 atoms, 24 k-points, light settings) on 4 vCPUs (AMD EPYC), summing to 2.1 min.", "r²SCAN single point, 3 runs (spin-polarised): from 14 s (10 atoms, 189 k-points) to 77 s (20 atoms, 80 k-points) on 16 vCPUs, summing to 1.8 min.", "r²SCAN relaxation, 2 runs (spin-polarised, 4 steps): 14 s (10 atoms, 48 k-points) and 27 s (20 atoms, 36 k-points) on 16 vCPUs (AMD EPYC).", "r²SCAN single point with band energies, 2 runs (20 atoms, 80 k-points, spin-polarised): 67 s (bands at 7 k-points) and 2.1 min (bands at 92 k-points) on 16 vCPUs (AMD EPYC).", "Together these used 1.7 vCPU-hours."]}}